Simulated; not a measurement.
{"formula": "MgHgSn2P4", "space_group": "I-4", "property": "point defect", "of": {"defect": "C on P's site"}, "method": {"name": "r²SCAN+rVV10 supercell at one k-point, searched from several starting structures in PBEsol, corrected for its size, and set against HSE06's band edges", "program": "VASP 6.6.1, with our DFT code for the band edges and the permittivity, and pydefect 0.10.1 for the correction", "known_error": "Twenty-four acceptors' levels were 0.26 eV from measured ones on average, and mostly too deep; formation energies were 0.5 eV off for Schottky and Frenkel pairs, nearly all in halides, and a like calculation of neutral oxygen vacancies was 0.8 eV off."}, "notes": ["Charges from +1 to −1 were calculated, in a supercell of 48 atoms whose images lie 10.9 Å apart. There, at one mean-value k-point, away from Γ, VASP relaxed ten defect structures with PBEsol, and then, with r²SCAN+rVV10, the best at each charge that the defect held. A relaxation stops, often at its first step in the second functional, once it is predicted to gain under 4 meV more in the first or 8 meV in the second, and that gain is counted. One that runs out of steps may have up to 50 meV left. The size correction (after Kumagai and Oba) uses a static permittivity of 13.6 to 13.9 by axis.", "Only the nearest neighbours are listed, so longer bonds may be left out.", "The remaining notes are on the crystal's structure and ground state.", "Without spin–orbit coupling, a narrow gap in r²SCAN+rVV10 of a compound of Sb, Te, Hg or Tl can be too wide as well as too narrow."], "caution": "Some of these results are doubtful; see the notes after them.", "values": {"host_band_gap_eV": 1.35, "stable_charges": [0, -1], "transition_levels": [{"charges": "0/-1", "above_valence_band_eV": 0.03, "below_conduction_band_eV": 1.32, "kind": "shallow acceptor"}], "formation_energy_with_fermi_level_at_valence_band_top_eV": {"0": 3.4, "-1": 3.44}, "formation_energy_with_fermi_level_in_mid_gap_eV": 2.76, "growth_for_these_energies": {"favours_the_defect": "most", "chemical_potentials_from_elements_at_0_K_eV": {"C": 0.0, "P": -0.18}, "in_equilibrium_with": ["the phases into which the crystal would decompose, in its place", "elemental C", "elemental Sn", "solid MgP₄ from the Materials Project", "solid MgSnP₂ from the Materials Project"]}}, "structure": {"cell": {"a": 5.889, "c": 11.505}, "sites": [["Mg", "2a", 0, 0, 0], ["Hg", "2c", 0, 0.5, 0.25], ["Sn", "2b", 0, 0, 0.5], ["Sn", "2d", 0, 0.5, 0.75], ["P", "8g", 0.2457, 0.2527, 0.6237]], "relaxed_in": "r²SCAN+rVV10", "starting_structure": "a calculated one from the Open Quantum Materials Database"}, "ground_state": {"method": "r²SCAN+rVV10", "program": "our DFT code", "energy_above_hull_meV_per_atom": 43, "magnetic_order": "none"}, "notes_on_the_results": {"notes": ["Aligned by the mean electrostatic potential, HSE06's valence-band top lies 0.23 eV below r²SCAN+rVV10's, and its conduction-band bottom 0.13 eV above r²SCAN+rVV10's, whose gap is 0.98 eV with the supercell's settings. These values leave out spin–orbit coupling, which narrows the ground state's gap by 0.02 eV. Unless it is said below, a deep level stays put while those edges move, so its depth changes by that edge's shift.", "The level (0/−1) is shallow: no deeper state of its hole was found by a search that began in PBEsol, and a hydrogen-like model with a calculated band mass of 0.44 free-electron masses binds it by roughly 0.031 eV.", "At a charge of −1, it has 2 Sn at 2.16 Å, 1 Mg at 2.17 Å and 1 Hg at 2.25 Å, where P had 2 Sn at 2.52 Å, 1 Mg at 2.53 Å and 1 Hg at 2.56 Å.", "These energies put the crystal 43 meV per atom above its competing phases of other formulas, so it is taken as level with them, which narrows the chemical potentials' range or fixes them.", "With the Fermi level at the valence-band top, the formation energy is 4.47 eV at a charge of +1. By these runs that charge is never stable, and in a larger cell the defect may not keep it."]}, "run_times": {"this_property": ["Our DFT code, r²SCAN single point, 2 runs (8 atoms): 6 s (4×4×4 k-mesh) and 10 s (200 k-points) on 4 vCPUs (AMD EPYC).", "Our DFT code, r²SCAN single point with band energies, 2 runs (8 atoms, 4×4×4 k-mesh): 6 s (bands at 18 k-points) and 11 s (bands at 62 k-points) on 4 vCPUs (AMD EPYC).", "Our DFT code, HSE06 single point with band energies (8 atoms, 75 k-points, bands at 2 k-points): 27 s on 16 vCPUs (AMD EPYC 9R45).", "Our DFT code, r²SCAN single point with band energies (8 atoms, 5×5×5 k-mesh, bands at 4 k-points): 28 s on 4 vCPUs (AMD EPYC 7R43).", "Our DFT code, r²SCAN DFPT Γ-point phonons, permittivity and Born charges with their ground state (8 atoms, 128 k-points, 9×9×9 k-mesh for the density and further k-points of its own for the field's response): 85 s on 16 vCPUs (Intel Xeon).", "pydefect, finite-size charge corrections, 9 runs: 2 to 3 s each on 4 vCPUs (AMD EPYC), summing to 19 s.", "Its runs, timed or not, include those on the perfect crystal, and any on an element, but not those behind its hull of competing phases."]}}